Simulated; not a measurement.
{"formula": "NbNiB", "space_group": "C2/m", "property": "Bader charges", "method": {"name": "r²SCAN, with Bader's analysis of the density", "program": "our DFT code", "known_error": "In our tests on over 100 crystals, our DFT code's and VASP's mean charges of an element differed by 0.01 e in the median, and by about 0.3 e at most, in perchlorates, where our DFT code's match a calculation with all the electrons."}, "notes": ["A Bader charge is not an oxidation state: in a salt it's usually smaller, and in an alloy it also counts how the atoms share the space.", "Our own script averages the atoms' charges, and gives any maximum of the density on a bond between two like atoms of a non-metal or metalloid to those atoms.", "Electrons between the atoms, as in an electride, count as an atom's unless the density has a maximum there."], "caution": "The crystal's structure or ground state is in some doubt; see the notes after the results.", "values": {"mean_charges_e": {"Nb": 1.33, "Ni": -0.43, "B": -0.91}, "mean_basin_volumes_Å3": {"Nb": 12.2, "Ni": 11.6, "B": 9.1}}, "structure": {"cell": {"a": 8.519, "b": 3.299, "c": 5.877, "beta": 127.02}, "sites": [["Nb", "4i", 0.0712, 0, 0.3208], ["Ni", "4i", 0.3137, 0, 0.9124], ["B", "4i", 0.3718, 0, 0.3422]], "relaxed_in": "r²SCAN", "starting_structure": "a calculated one from the Alexandria database"}, "ground_state": {"method": "r²SCAN", "program": "our DFT code", "energy_above_hull_meV_per_atom": 26, "magnetic_order": "none"}, "notes_on_the_results": {"notes": ["The remaining notes are on the crystal's structure and ground state.", "The crystal lies 26 meV per atom above another structure of this formula, one from our own calculations in space group Pnma."]}, "run_times": {"this_property": ["Our DFT code, r²SCAN single point with Bader charges (6 atoms, 1,323 k-points): 36 s on 4 vCPUs (Intel Xeon)."]}}